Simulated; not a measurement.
{"fragment": "Al(C2H5)3", "formula": "AlC6H15", "covered_by": "(Cp)*, 3 in the cell, or 1.8 a nm²", "abbreviations": {"Cp": "cyclopentadienyl, C5H5"}, "face": "NiAl(110)", "about": "Part of a network of reactions for the thermal atomic layer deposition of NiAl on itself. The slab was cut from the crystal at rev-vdW-DF2's lattice (a = 2.881 Å), and is 6.2 Å thick, with its lowest 50% of atoms held and Al and Ni outermost. In rev-vdW-DF2 it had the lowest surface energy of 8 endings of 5 low-index faces that aren't polar, each in its smallest cell, at chemical potentials midway between those of the film's equilibria with its two neighbouring solids. In rev-vdW-DF2's tests of this slab with Cl, CO and an adatom, a finer k-mesh than the energies' moved an energy of adsorption by up to 0.02 eV (1.2%), a wider cell (where the site was the same) by 0.01 eV (1.1%), and more held layers by 0.04 eV (2.9%), where the percentages are of those energies' mean size.", "method": "Plane-wave PAW DFT in our DFT code. rev-vdW-DF2 made the structures and vibrations, from starts that learned potentials proposed, and r²SCAN+rVV10, optB88-vdW and RPBE are single points on those structures. optB88-vdW is close kin to rev-vdW-DF2, so their agreement shows little. RPBE has no dispersion, so it binds large fragments too weakly, to the slab and to each other. A star marks what is adsorbed. Energies are electronic, with no zero-point energy unless they say so. PET-MAD ran with D3 dispersion. The slab is Al56Ni56, with its lowest 56 atoms held, in a cell of 1.64 nm² by 25 Å, with a dipole correction. Its k-mesh is 2×2 shifted for structures and 3×3 for energies, which are extrapolated from a Gaussian smearing of 0.2 eV. Each energy had a search for lower electronic states. rev-vdW-DF2's also tested for a magnet, and the other methods have spin only where it found one. In a bond or a structure the slab's atoms are marked (s) and the layer's (l), and z is from the slab's highest atom under the layer alone. Atoms count as bonded within 1.22 times the sum of their covalent radii plus 0.1 Å, and hollows of different stacking aren't told apart. Wavenumbers are with the slab held still, so by the reduced mass the stretch of a bond to one of its atoms is too low, by up to about half where that atom is much the lighter. The layer is held still too, so the stretch of a heavy atom's bond to one of its light atoms can be several times too low. The layer's copies are spectators, and whatever the equation names is added to them. Every structure has that same count, which stay whole on the slab but are arranged anew, and its energy is taken against the layer alone, as its own search arranged it, which needn't be the lowest way. What is added can squeeze the spectators into the rest of a small cell, which can cost more than on a wide face at this coverage. Only a metal atom that is added, bare or in a complex, may bond to spectators, and not if one of its ligands is their like. Any other bond to one counts as another species, and so as another step. Whether such a layer would form, or last at a process's temperature, isn't tested here.", "the_layer_alone_in_rev-vdW-DF2": {"copies_by_their_bonds": {"C to 1 Al; C to 1 Al and 1 Ni (×2); C to 1 Ni (×2)": 2, "C to 1 Al (×2); C to 1 Ni": 1}}, "known_errors": ["Against 9 binding energies of H, O and small molecules on Ru, Rh and Ir, derived from measurements, the mean absolute error was 0.33 eV (29% of the mean size) in rev-vdW-DF2, 0.49 (43%) in r²SCAN+rVV10, 0.33 (29%) in optB88-vdW and 0.29 (25%) in RPBE. In rev-vdW-DF2, all of them were too strong. RPBE's error is mostly that of NH₃ and two alkanes, which it binds too weakly or not at all. In rev-vdW-DF2, 7 differences between them of over 0.2 eV (0.61 on average) were 25% off, and 100% had the right sign. So rev-vdW-DF2 missed our pass mark (0.2 eV and 25%, with differences under 50% off and 85% right in sign). Trends between faces are barely tested. No measured case had a halogen, a precursor or a large ligand, or was on Mo or a compound.", "In all 26 whole reactions that were checked against tabulated enthalpies (of metal halides, carbonyls and RuO₄), all four methods put the way from the gaseous precursor to the film too far uphill, by a mean 1.6 to 1.9 eV a molecule (47% to 57% of the mean size). Their spread doesn't show this error, and how it's shared among the steps is unknown.", "That check is of clean faces. Among spectators only two values were checked, water's binding among O on Ru and CO's barrier to burning among O on Rh (with 0.44 of a layer, against the measured 0.5), and the mean absolute error was 0.18 eV (20% of the mean size) in rev-vdW-DF2, 0.33 (37%) in r²SCAN+rVV10, 0.18 (21%) in optB88-vdW and 0.27 (30%) in RPBE. These are too few for a pass.", "A lower arrangement may exist. A fragment that is no step's reactant has seldom had such a start.", "Of 161 random states and tops on covered faces, a search twice as long from another seed found one lower by over 0.1 eV for 29 (18%), by 1.12 eV at most, and only a higher one for 25. It found one for 1 of the 2 that had none.", "In 14 random cases with no spin in the narrower cells, VASP's r²SCAN+rVV10 gave the saddles' heights over their two ends within 0.008 eV of this program's on average (1.0% of their mean size), and 0.04 eV at worst."], "search": "The learned potential PET-MAD relaxed 56 starts, and then 32 changes to the lowest. The starts brought the free molecule down onto the layer or into a hole in it, or took its poses from the clean face, so a lower form may lie behind a barrier. Another learned potential relaxed the lowest again. DFT relaxed 5 of the proposed structures.", "reaction": "Al(C2H5)3(g) → Al(C2H5)3*", "its_energy_eV": {"covered": {"rev-vdW-DF2": -1.21, "r²SCAN+rVV10": -1.34, "optB88-vdW": -1.34, "RPBE": 0.53, "range": "1.87 eV, 169% of their mean size (0.13 eV without RPBE)", "signs": "differ, but only by RPBE's"}, "clean": {"rev-vdW-DF2": -1.2, "r²SCAN+rVV10": -1.37, "optB88-vdW": -1.25, "RPBE": 0.16}}, "rise_from_the_clean_face_eV": {"rev-vdW-DF2": -0.01, "r²SCAN+rVV10": 0.03, "optB88-vdW": -0.09, "RPBE": 0.37, "range": "0.46 eV, 368% of their mean size (0.12 eV without RPBE)", "signs": "differ, but only by RPBE's"}, "entrance": "PET-MAD pressed the molecule through the layer onto the slab and lifted it off in several ways, and DFT relaxed only the highest point of the lowest one or two, with the height of its centre held and springs that keep its bonds from stretching far, which can raise it. A point whose layer then moved by over 0.8 Å is passed over, so the easiest way in may be lower. It lay 5.0 Å from the slab, and at -0.25 eV against the free molecule in rev-vdW-DF2. So no clear barrier over the gas was seen, but the potential may hide one further in. The layer moved by up to 0.5 Å in that relaxation, so a point further in may lie higher.", "in_rev-vdW-DF2": {"bonded": "Al to 1 Al and 2 Ni; C to 1 Al", "bonded_on_the_clean_face": "Al to 2 Al and 2 Ni; C to 1 Al", "bonds_to_the_slab_Å": {"Al1–Ni(s)": [2.54, 2.97], "Al1–Al(s)": [2.71], "C9–Al(s)": [2.24]}, "own_bonds_Å": {"Al1–C2": 2.03, "C2–C5": 1.53, "Al1–C9": 2.27, "C9–C12": 1.53, "Al1–C16": 2.02, "C16–C19": 1.54}, "bader_charge_e": -0.24, "bader_charges_e": {"Al1": 2.05, "C2": -0.59, "C5": 0.02, "C9": -0.78, "C12": 0.01, "C16": -0.61, "C19": 0.02}, "work_function_eV": {"the_layer_alone": 3.85, "with_it": 3.95}, "wavenumbers_cm-1": "62 72 75 92 107 113 121 124 147 154 168 191 219 229 255 260 277 307 353 488 502 545 581 617 879 887 902 922 932 942 977 986 1008 1148 1152 1163 1197 1210 1218 1348 1351 1353 1377 1389 1395 1433 1434 1439 1440 1443 1452 2864 2872 2872 2873 2886 2890 2897 2924 2927 2934 2949 2949 2956 2970 2982", "to_the_nearest_spectators_Å": ["H18–H(l) 2.14", "H22–H(l) 2.38", "Al1–H(l) 3.06"], "structure_Å": "Al1 0.00 0.00 2.18; C2 -1.09 -1.14 3.45; H3 -0.81 -0.69 4.42; H4 -0.69 -2.17 3.49; C5 -2.61 -1.20 3.34; H6 -2.92 -1.72 2.41; H7 -3.06 -0.19 3.30; H8 -3.08 -1.73 4.18; C9 -1.01 2.01 2.51; H10 -2.04 2.31 2.23; H11 -1.21 1.31 3.34; C12 -0.23 3.21 3.07; H13 -0.22 4.05 2.36; H14 -0.68 3.57 4.01; H15 0.82 2.95 3.29; C16 1.75 0.29 3.14; H17 1.50 0.87 4.05; H18 2.44 0.92 2.56; C19 2.46 -1.01 3.55; H20 3.39 -0.82 4.12; H21 1.82 -1.65 4.18; H22 2.76 -1.60 2.66; Al(s) -0.77 1.79 0.29; Ni(s) 1.54 0.87 -0.21; Ni(s) -0.65 -0.70 -0.17; H(l) 2.85 3.01 2.37; H(l) 4.92 -2.55 2.31; H(l) 0.78 -2.96 2.32"}, "notes": ["Some of the clean face's values are from a cell of another width."], "run_times": ["a search for a fragment's layers with the learned potential PET-MAD (212 atoms): 7,617 s on 16 vCPUs (AMD EPYC).", "anneals by molecular dynamics, and relaxations with a learned potential, and not DFT (142 atoms): 102 s on one shared H100.", "relaxations with a learned potential, and not DFT, 2 runs (142 to 164 atoms): 1 to 4 s each on one shared H100.", "rev-vdW-DF2 relaxation of a slab in our DFT code, 9 runs (142 to 164 atoms): 175 to 2,311 s each on 16 vCPUs (AMD EPYC, Intel Xeon).", "rev-vdW-DF2 single point on a slab in our DFT code, with a search for lower electronic states, 5 runs (142 to 164 atoms): 48 to 686 s each on 16 vCPUs (AMD EPYC, Intel Xeon).", "a search for a fragment's poses with the learned potential PET-MAD (134 atoms): 1,502 s on 16 vCPUs (AMD EPYC).", "a search for a fragment's poses among spectators with the learned potential PET-MAD (164 atoms): 2,414 s on 16 vCPUs (Intel Xeon).", "r²SCAN+rVV10 single point on a slab in our DFT code, with a search for lower electronic states, 4 runs (142 to 164 atoms): 247 to 1,194 s each on 16 vCPUs (AMD EPYC, Intel Xeon).", "optB88-vdW single point on a slab in our DFT code, with a search for lower electronic states, 4 runs (142 to 164 atoms): 80 to 129 s each on 16 vCPUs (AMD EPYC).", "RPBE single point on a slab in our DFT code, with a search for lower electronic states, 4 runs (142 to 164 atoms): 67 to 167 s each on 16 vCPUs (AMD EPYC, Intel Xeon).", "rev-vdW-DF2 force constants of an adsorbate by finite differences in our DFT code, 4 runs (164 atoms): 1,385 to 3,414 s each on 16 vCPUs (AMD EPYC, Intel Xeon).", "rev-vdW-DF2 relaxation with a molecule's height held in our DFT code, with the learned potential PET-MAD choosing the steps, 2 runs (164 atoms): 286 to 770 s each on 16 vCPUs (AMD EPYC, Intel Xeon).", "a run of our DFT code that needed more memory (164 atoms): 1,180 s on 16 vCPUs (Intel Xeon).", "rev-vdW-DF2 single point on a slab in our DFT code, with a search for lower electronic states (164 atoms): 275 s on 32 vCPUs (AMD EPYC)."]}